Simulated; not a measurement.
{"formula": "Si", "space_group": "Fd-3m", "property": "point defect", "of": {"defect": "F on Si's site"}, "method": {"name": "r²SCAN supercell at one k-point, searched from several starting structures in PBEsol, corrected for its size, and set against HSE06's band edges, with the energies of the states that are stable or nearly so from a larger supercell of 128 atoms", "program": "VASP 6.6.1, with our DFT code for the band edges and the permittivity, and pydefect 0.10.1 for the correction", "known_error": "This sort of defect wasn't checked systematically, but donors' levels deeper than 0.1 eV were 0.4 eV from measured ones on average, and anion vacancies' 0.6 eV; formation energies were 0.5 eV off for Schottky and Frenkel pairs, nearly all in halides, and a like calculation of neutral oxygen vacancies was 0.8 eV off; those tests had no larger supercell."}, "notes": ["F₂ is taken as no richer than at 1000 K and 1 bar, and all else is at 0 K."], "structure": {"origin_choice": 2, "cell": {"a": 5.444}, "sites": [["Si", "8a", 0.125, 0.125, 0.125]], "relaxed_in": "r²SCAN", "starting_structure": "a measured one from the Crystallography Open Database"}, "values": {"host_band_gap_eV": 1.15, "stable_charges": [1, 0, -1], "transition_levels": [{"charges": "+1/0", "above_valence_band_eV": 0.58, "below_conduction_band_eV": 0.56}, {"charges": "0/-1", "above_valence_band_eV": 1.07, "below_conduction_band_eV": 0.07}], "formation_energy_with_fermi_level_at_valence_band_top_eV": {"+1": 3.4, "0": 3.98, "-1": 5.05, "-2": 6.34, "-3": 7.91}, "formation_energy_with_fermi_level_in_mid_gap_eV": 3.97, "growth_for_these_energies": {"favours_the_defect": "most", "chemical_potentials_from_elements_at_0_K_eV": {"F": -4.23, "Si": 0.0}, "in_equilibrium_with": ["solid SiF₄ from the Materials Project"]}, "unpaired_electrons": {"+1": 0, "0": 1, "-1": 0}, "capture_of_a_carrier": {"charge_before": 0, "captures": "hole", "zero_phonon_line_eV": 0.58, "relaxation_energy_eV": 0.14, "mean_phonon_energy_meV": 35, "huang_rhys_factor": 4.0, "classical_barrier_to_nonradiative_capture_eV": 0.35, "emission_peak_if_radiative_eV": 0.44, "emission_width_at_300_K_eV": 0.22}}, "ground_state": {"method": "r²SCAN", "program": "our DFT code", "energy_above_hull_meV_per_atom": 0, "magnetic_order": "none"}, "notes_on_the_results": {"notes": ["Charges from +3 to −3 were calculated, in a supercell of 54 atoms whose images lie 11.5 Å apart. There, at one mean-value k-point, away from Γ, VASP relaxed 27 defect structures with PBEsol, and then, with r²SCAN, the best at each charge that the defect held. A relaxation stops, often at its first step in the second functional, once it is predicted to gain under 4 meV more in the first or 8 meV in the second, and that gain is counted. One that runs out of steps may have up to 50 meV left. The size correction (after Kumagai and Oba) uses a static permittivity of 11.7.", "Aligned by the mean electrostatic potential, HSE06's valence-band top lies 0.27 eV below r²SCAN's, and its conduction-band bottom 0.09 eV above r²SCAN's, whose gap is 0.79 eV with the supercell's settings. Unless it is said below, a deep level stays put while those edges move, so its depth changes by that edge's shift.", "With r²SCAN, VASP also relaxed the states that are stable or nearly so in a larger supercell, of 128 atoms whose images lie 15.4 Å apart, and corrected them likewise. That changed their energies by +0.24 eV at +1, +0.10 eV at 0, +0.29 eV at −1 and +0.25 eV at −2. The results include those changes, while the structures, the relaxation that follows a capture and any other state's energy are the first cell's. Counting from the valence-band top, the first cell alone gave (+1/0) at 0.72 eV; (0/−1) at 0.88 eV. A still larger cell might move (+1/0), (0/−1) and the formation energy by up to as much again, either way.", "At a charge of +1, it has 1 Si at 1.68 Å, where Si had 4 Si at 2.36 Å (of which 3 Si are now 2.87 to 2.92 Å away), and lies 0.8 Å off the site. At a charge of 0, with one unpaired electron and 51% of the atoms' spin on one Si, it has 1 Si at 1.67 Å, where Si had 4 Si at 2.36 Å (of which 3 Si are now 2.79 to 2.93 Å away), and lies 0.9 Å off the site. At a charge of −1, it has 2 Si at 1.69 to 2.49 Å, where Si had 4 Si at 2.36 Å (of which 2 Si are now 2.93 Å away), and lies 1.2 Å off the site.", "At a charge of −3 it or the atoms near it can rearrange, but the best such structure that was found misses being stable by 0.57 eV where it comes nearest: it has 2 Si at 1.67 to 2.44 Å, where Si had 4 Si at 2.36 Å (of which 2 Si are now 2.82 to 2.86 Å away), and lies 1.3 Å off the site.", "At a charge of 0 the defect can capture a hole from the valence-band top, which frees 0.58 eV. The atoms then move, by 1.7 amu^½ Å in mass-weighted distance, and give 0.14 eV to phonons, so the emission peaks at 0.44 eV. By the forces that set off that motion, the phonons' mean energy is 35 meV, and so the Huang–Rhys factor is 4.0. That makes the band 0.17 eV wide at half its height in the cold, and 0.22 eV at 300 K. The two states' parabolas cross 0.35 eV up, which is the classical barrier to capture without light. Any error in HSE06's gap passes into these energies. Stiff modes rule the phonons' mean energy, so the Huang–Rhys factor is a lower bound. In our tests in GaN, this method's emission peaks were 0.15 to 0.9 eV too low.", "At a charge of −2, where it isn't stable, the last carriers may be the band's own, which only so small a cell holds near the defect. The size correction reaches 1.7 eV in the first supercell, so the energy at a charge of −3 is less sure. The level (0/−1) lies inside r²SCAN's own conduction band, and would leave the gap if it moved with that edge to HSE06's. The level (0/−1) lies so near the conduction-band bottom that the charge −1 may not be stable. Only the nearest neighbours are listed, so longer bonds may be left out.", "The functionals r²SCAN, HSE06 and DD-RSH-CAM agree that this defect can turn positive (a donor level) or negative (an acceptor level), and that it is stable at a charge of +1, 0 and −1. A level counts here however deep it is, and needn't dope the crystal. Of the levels that can be compared, (+1/0) differs most: r²SCAN, HSE06 and DD-RSH-CAM put it 50%, 56% and 56% of the way up their gaps, and differ by 6% of the gap. These results aren't independent: each hybrid starts from r²SCAN's structures and spins and tries no other charge, and r²SCAN takes HSE06's band edges.", "Across a series of dopants on Si's site in this crystal, r²SCAN, HSE06 and DD-RSH-CAM agree on the trend of the levels that all three give as values. Among 11 dopants, 61 pairs of those levels have the same charges and lie at least 5% of the gap apart in some functional, and all three put 61 of these pairs in the same order. That leaves out any level that one of them doesn't settle, on which they may agree less. On whether a dopant can turn positive, negative, both or neither anywhere in the gap, they agree for 14 of the 19 whose stable charges all three give.", "The remaining notes are on the crystal's structure and ground state.", "At its size, the gap in r²SCAN is typically 20 to 40% too narrow, by our tests, and can be under half the real one."]}, "run_times": {"this_property": ["Our DFT code, r²SCAN single point (2 atoms, 6×6×6 k-mesh): 5 s on 4 vCPUs (Intel Xeon).", "Our DFT code, HSE06 single point with band energies (2 atoms, 7×7×7 k-mesh, bands at 3 k-points): 4 s on 16 vCPUs (Intel Xeon).", "Our DFT code, r²SCAN single point with band energies (2 atoms, 432 k-points, bands at 4 k-points): 5 s on 4 vCPUs (Intel Xeon).", "Our DFT code, r²SCAN DFPT Γ-point phonons, permittivity and Born charges with their ground state (2 atoms, 7×7×7 k-mesh, 12×12×12 k-mesh for the density and further k-points of its own for the field's response): 14 s on 4 vCPUs (Intel Xeon).", "pydefect, finite-size charge corrections, 34 runs: 2 to 3 s each on 4 vCPUs (Intel Xeon), summing to 69 s.", "Its runs, timed or not, include those on the perfect crystal, and any on an element, but not those behind its hull of competing phases."]}}